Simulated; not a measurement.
{"formula": "Tl2CS3", "space_group": "C2/c", "property": "relaxed structure and formation energy", "method": {"name": "r²SCAN+rVV10", "program": "our DFT code", "known_error": "On compounds with a large volume per atom in our tests, it missed measured formation enthalpies by 0.06 eV per atom and volumes by 1.7% on average. Its competing phases and elements may have used any of our builds. Put on one zero, their energies agreed within 0.13 meV per atom in nine of ten, but about one magnetic run in fifty ended in another state."}, "notes": ["The values with spin–orbit coupling rest on a further run, with no atom moved. All the others leave it out. In our tests on six compounds, our DFT code and VASP differed by 0.01 eV per atom on average in the coupling's effect on the formation energy.", "The hull is built from a list of measured and predicted phases of these elements, in the same method. Most of those were relaxed by a learned potential and then loosely by DFT, which in a few left the potential's cell as it was.", "Without spin–orbit coupling, which lowers free atoms of Tl, Pb, Bi and Po, the cohesive energy is too high.", "A label such as S1 counts that element's sites, in the structure's order.", "The gap in r²SCAN+rVV10 is typically 20 to 30% too narrow, by our tests."], "caution": "Some of these results are doubtful; see the notes after them.", "values": {"formation_energy_eV_per_atom": -0.134, "energy_above_hull_meV_per_atom": 90, "cohesive_energy_eV_per_atom": 3.74, "band_gap_eV": 1.67, "gap_is_direct": false, "least_direct_gap_eV": 1.85, "density_g_per_cm3": 6.04, "volume_Å3_per_atom": 23.68, "magnetic_order": "none", "formation_energy_with_spin_orbit_eV_per_atom": -0.085, "band_gap_with_spin_orbit_eV": 1.61, "least_direct_gap_with_spin_orbit_eV": 1.8, "dimensions_of_bonding": 3, "is_polar": false, "nearest_neighbours_Å": {"C–S": 1.71, "Tl–S": 3.06}, "neighbours": {"Tl": "8 S at 3.06 to 3.70 Å and 4 Tl (2 at 3.79, 1 at 3.88 and 1 at 3.96 Å) [1 more S at 4.01 Å]", "C": "3 S (2 at 1.71 and 1 at 1.72 Å)", "S1": "1 C at 1.72 Å and 6 Tl (2 at 3.06, 2 at 3.37 and 2 at 3.58 Å)", "S2": "1 C at 1.71 Å and 4 Tl at 3.11 to 3.29 Å"}, "shortest_distances_of_other_pairs_Å": {"Tl–C": 3.43}, "lowest_mixture_of_other_formulas": [{"formula": "TlS", "space_group": "I4/mcm", "share_of_atoms": 0.444, "formation_energy_eV_per_atom": -0.329, "structure_is_from": "the Materials Project"}, {"formula": "Tl2S5", "space_group": "P2_12_12_1", "share_of_atoms": 0.389, "formation_energy_eV_per_atom": -0.2, "structure_is_from": "the Materials Project"}, {"formula": "C", "share_of_atoms": 0.167}], "energy_above_that_mixture_meV_per_atom": 90}, "measured": ["Measured on Tl2CS3 (phase not stated): formation enthalpy -87.9 kJ/mol (298 K).", "Measured on Tl2CS3 (phase not stated): formation enthalpy -87.9 kJ/mol, or -0.152 eV/atom (298 K)."], "structure": {"cell": {"a": 11.363, "b": 6.228, "c": 9.117, "beta": 118.25}, "sites": [["Tl", "8f", 0.1614, 0.3239, 0.1299], ["C", "4e", 0, 0.9544, 0.25], ["S", "4e", 0, 0.6782, 0.25], ["S", "8f", 0.1127, 0.0936, 0.4212]], "relaxed_in": "r²SCAN+rVV10", "before_relaxation": {"source": "a calculated one from the Materials Project", "space_group": "C2/c", "cell": {"a": 9.913, "b": 8.73, "c": 9.517, "beta": 116.16}, "sites": [["Tl", "8f", 0.1406, 0.2446, 0.1237], ["C", "4e", 0, 0.9166, 0.25], ["S", "4e", 0, 0.719, 0.25], ["S", "8f", 0.1391, 0.0143, 0.4015]]}}, "notes_on_the_results": {"notes": ["DFT reaches this structure both by itself and after a learned potential has taken the relaxation's first steps. No distortion of lower symmetry was looked for, except any that an order of spins or orbitals brings, so the crystal may be unstable against one.", "The crystal's relaxation moved far from the starting structure.", "Through its 8 S, Tl shares faces with 4 Tl, edges with 7 Tl and 3 C, and corners with 8 Tl and 2 C. Through its 3 S, C shares edges with 6 Tl, and corners with 4 Tl.", "The formation energy is relative to hcp Tl, graphite and orthorhombic S₈.", "No moments survive from a start with parallel spins.", "The band gap is indirect, from a point near k = (0.19, 0.44, 0.21) to a point near k = (0.48, 0.27, −0.53). The least direct gap lies at a point near k = (0.47, 0.3, −0.57). Here k is in the reciprocal axes of the conventional cell."]}, "run_times": {"relaxation_and_ground_state": ["Our DFT code, r²SCAN+rVV10 single point, 3 runs (12 atoms): from 8 s (30 k-points) to 13 s (32 k-points, spin-polarised) on 4 vCPUs (AMD EPYC), summing to 33 s.", "Our DFT code, r²SCAN+rVV10 relaxation, 3 runs (12 atoms): from 10 s (30 k-points, 5 steps) to 14 s (36 k-points, 9 steps) on 16 vCPUs (AMD EPYC), summing to 36 s.", "Our DFT code, r²SCAN+rVV10 relaxation (12 atoms, 18 k-points, 10 steps): 19 s on 4 vCPUs (AMD EPYC).", "Our DFT code, r²SCAN+rVV10 single point with band energies, 2 runs (12 atoms, 32 k-points): 6 s (bands at 54 k-points) and 8 s (bands at 88 k-points) on 16 vCPUs (AMD EPYC).", "Our DFT code, r²SCAN+rVV10 single point with band energies (12 atoms, 32 k-points, bands at 30 k-points): 11 s on 4 vCPUs (AMD EPYC).", "Our DFT code, r²SCAN+rVV10+SOC single point with band energies (12 atoms, 30 k-points, bands at 14 k-points): 10 s on 16 vCPUs (AMD EPYC).", "Together these used 20 vCPU-minutes."]}}